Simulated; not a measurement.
{"formula": "Y4C7", "space_group": "P2_1/c", "property": "point defect", "of": {"defect": "Al on C's site", "site": ["C", "4e", 0.3033, 0.6515, 0.243]}, "method": {"name": "HSE06 supercell at one k-point, with the atoms held where r²SCAN left them after a search in PBEsol, and corrected for its size", "program": "VASP 6.6.1, with our DFT code for the band gap and the permittivities, and pydefect 0.10.1 for the correction"}, "notes": ["Only the nearest neighbours are listed, so longer bonds may be left out.", "The remaining notes are on the crystal's structure and ground state.", "In an intermetallic compound, boride, carbide or silicide of a transition metal, the gap in r²SCAN can be too wide as well as too narrow."], "structure": {"cell": {"a": 3.708, "b": 12.607, "c": 13.778, "beta": 98.74}, "sites": [["Y", "4e", 0.1247, 0.0392, 0.3817], ["Y", "4e", 0.1326, 0.1959, 0.7896], ["Y", "4e", 0.2642, 0.7373, 0.4924], ["Y", "4e", 0.3008, 0.015, 0.1077], ["C", "4e", 0.1674, 0.6405, 0.3243], ["C", "4e", 0.2084, 0.1169, 0.95], ["C", "4e", 0.2456, 0.1101, 0.5484], ["C", "4e", 0.3033, 0.6515, 0.243], ["C", "4e", 0.3749, 0.671, 0.1521], ["C", "4e", 0.4099, 0.5837, 0.7714], ["C", "4e", 0.4147, 0.1043, 0.6396]], "relaxed_in": "r²SCAN", "starting_structure": "a calculated one from the Materials Project"}, "values": {"host_band_gap_eV": 1.18, "stable_charges": [0, -1], "transition_levels": [{"charges": "0/-1", "above_valence_band_eV": 0.21, "below_conduction_band_eV": 0.97}]}, "ground_state": {"method": "r²SCAN", "program": "our DFT code", "energy_above_hull_meV_per_atom": 0, "magnetic_order": "none"}, "notes_on_the_results": {"notes": ["Charges from +1 to −1 were calculated, in a supercell of 132 atoms whose images lie 11.1 Å apart. There, at one mean-value k-point, away from Γ, VASP relaxed ten defect structures with PBEsol, and then, with r²SCAN, the best at each charge that the defect held. A relaxation stops, often at its first step in the second functional, once it is predicted to gain under 4 meV more in the first or 8 meV in the second, and that gain is counted. One that runs out of steps may have up to 50 meV left. The size correction (after Kumagai and Oba) uses a static permittivity of 27 to 36 by axis. Of three sites it is on the one that is lowest at a charge of −1, by 0.33 and 1.58 eV in PBEsol. Its other charges were started only there, and on another site its levels may differ. Of the seven sites that C has, only three were calculated.", "VASP then ran HSE06 on four of the defect's structures and on the perfect cell, with the atoms held. Those are the states that were stable in r²SCAN or might become so, and the hybrid hasn't tested any other charge. The valence-band top is the perfect cell's highest level, moved by r²SCAN's step from its k-point to the true top, and the gap of 1.2 eV is HSE06's by our DFT code.", "As the Fermi level rises through the gap, the defect's charge goes from 0 to −1. (0/−1) lies 0.21 eV above the valence-band top and 0.97 eV below the conduction-band bottom. No positive state was found to be stable in the gap (though the crossing (+1/0) lies only 0.26 eV inside the valence band).", "Counting from the valence-band top, the study from r²SCAN's energies, in the same gap, has (0/−1) at 0.33 eV.", "At a charge of −1, it has 3 C at 1.85 to 2.10 Å, where C had 2 C at 1.30 to 1.34 Å, and lies 0.8 Å off the site. At a charge of 0, with one unpaired electron and 53% of the atoms' spin on two C, it has 3 C at 1.86 to 2.09 Å, where C had 2 C at 1.30 to 1.34 Å, and lies 0.9 Å off the site."], "on_the_method": {"known_error": "Only two deep acceptors' levels were checked, which were 0.06 and 0.13 eV deeper than measured."}}, "run_times": {"this_property": ["Our DFT code, r²SCAN single point (44 atoms, 16 k-points): 45 s on 4 vCPUs (Intel Xeon Platinum 8259CL).", "Our DFT code, HSE06 single point with band energies (44 atoms, 28 k-points, bands at 6 k-points): 8.2 min on 32 vCPUs (AMD EPYC).", "Our DFT code, r²SCAN single point with band energies (44 atoms, 32 k-points, bands at 4 k-points): 17 s on 16 vCPUs (AMD EPYC).", "Our DFT code, r²SCAN DFPT Γ-point phonons, permittivity and Born charges with their ground state (44 atoms, 40 k-points, further k-points of its own for the field's response): 7.5 min on 16 vCPUs (AMD EPYC).", "pydefect, finite-size charge corrections, 24 runs: 2 to 15 s each on 4 vCPUs, summing to 2.3 min.", "Its runs, timed or not, include those on the perfect crystal, and the semilocal search for the defect's structures."]}}